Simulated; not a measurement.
{"formula": "Ba3(PO4)2", "space_group": "R-3m", "property": "infrared spectrum", "method": {"name": "r²SCAN, from the harmonic vibrations at Γ and the Born charges", "program": "dft", "known_error": "In our tests of r²SCAN on 200 measured infrared and Raman lines of 41 crystals, half of the frequencies were within 1.6% and nine in ten within 7%, soft ones worst, but no intensity was compared with a measurement."}, "notes": ["By symmetry, the optical modes are 5A1g + 6Eg, seen in Raman spectra alone; 5A2u + 6Eu, seen in infrared spectra alone; and A1u + A2g, seen in neither.", "The lines are at their harmonic, transverse frequencies. Stability away from Γ wasn't calculated. Only some are described one by one, mostly the strongest. Intensities are areas, averaged over directions and for a mole of the formula as it's written. A relative one has the largest as 100, and is null where symmetry forbids the line. Brackets give the direction of the field that is absorbed. Only the main shares of the kinetic energy are given. A line with no motion named may still stretch bonds.", "The remaining notes are on the crystal's structure and ground state.", "The gap in r²SCAN is typically 20 to 30% too narrow, by our tests."], "structure": {"cell": {"a": 5.612, "c": 21.065}, "sites": [["Ba", "3a", 0, 0, 0], ["Ba", "6c", 0, 0, 0.2088], ["P", "6c", 0, 0, 0.4075], ["O", "6c", 0, 0, 0.3345], ["O", "18h", 0.1501, 0.8499, 0.5674]], "relaxed_in": "r²SCAN", "starting_structure": "a measured one from the Crystallography Open Database"}, "values": {"infrared_active_lines": 11, "strongest_line_cm-1": 987, "its_intensity_km_per_mol": 3588, "total_intensity_km_per_mol": 8253, "highest_polar_longitudinal_frequency_cm-1": 1113, "lines": [{"frequency_cm-1": 67, "symmetry": "Eu (⊥ c)", "relative_intensity": 4, "raman_active": false, "kinetic_energy": "Ba 74%, O 24%"}, {"frequency_cm-1": 124, "symmetry": "Eu (⊥ c)", "relative_intensity": 18, "raman_active": false, "kinetic_energy": "Ba 47%, O 43%"}, {"frequency_cm-1": 139, "symmetry": "A2u (∥ c)", "relative_intensity": 4, "raman_active": false, "kinetic_energy": "Ba 87%"}, {"frequency_cm-1": 169, "symmetry": "A2u (∥ c)", "relative_intensity": 11, "raman_active": false, "kinetic_energy": "Ba 45%, O 36%, P 19%", "motion": "shifts PO₄ groups"}, {"frequency_cm-1": 197, "symmetry": "Eu (⊥ c)", "relative_intensity": 13, "raman_active": false, "kinetic_energy": "O 84%", "motion": "turns PO₄ groups"}, {"frequency_cm-1": 547, "symmetry": "A2u (∥ c)", "relative_intensity": 9, "raman_active": false, "kinetic_energy": "O 75%, P 25%", "motion": "bends PO₄ groups"}, {"frequency_cm-1": 549, "symmetry": "Eu (⊥ c)", "relative_intensity": 15, "raman_active": false, "kinetic_energy": "O 74%, P 26%", "motion": "bends PO₄ groups"}, {"frequency_cm-1": 987, "symmetry": "Eu (⊥ c)", "relative_intensity": 100, "raman_active": false, "kinetic_energy": "O 54%, P 46%", "motion": "stretches P–O antisymmetrically"}, {"frequency_cm-1": 1031, "symmetry": "A2u (∥ c)", "relative_intensity": 52, "raman_active": false, "kinetic_energy": "O 60%, P 40%", "motion": "stretches P–O antisymmetrically"}, {"frequency_cm-1": 1044, "symmetry": "A1g", "relative_intensity": null, "raman_active": true, "kinetic_energy": "O 54%, P 46%", "motion": "stretches P–O antisymmetrically"}], "all_absorbing_lines_cm-1": [67, 124, 139, 169, 197, 420, 547, 549, 923, 987, 1031], "their_relative_intensities": [4, 18, 4, 11, 13, 0, 9, 15, 2, 100, 52]}, "measured": ["The measured highest Raman-active phonon that isn't an LO mode is 1043 cm⁻¹, at room temperature, by Raman spectroscopy, on a powder (Zhai et al., Solid State Communications, 2011).", "A measured frequency includes anharmonicity, which a harmonic one leaves out, and a mode that the measurement doesn't see can lie higher."], "ground_state": {"method": "r²SCAN", "program": "dft", "energy_above_hull_meV_per_atom": 0, "magnetic_order": "none"}, "notes_on_the_results": {"notes": ["The Born charges, as means over directions and each element's atoms, are 2.80 for Ba, 3.36 for P and −1.89 for O."]}, "run_times": {"this_property": ["r²SCAN DFPT Γ-point phonons, permittivity and Born charges with their ground state (13 atoms, 4×4×4 k-mesh, 4×4×4 k-mesh for the field's response in a reduced basis): 6.4 min on 4 vCPUs (AMD EPYC 9R45)."]}}